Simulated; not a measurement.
{"formula": "RbCr2Cl6", "space_group": "P-31m", "property": "refractive index and optical absorption", "method": {"name": "r²SCAN+U+rVV10 by independent particles, moved to HSE06's gap, without excitons, local fields, phonons or spin–orbit coupling", "program": "dft", "known_error": "We have no test on magnets, and in our tests on 54 other crystals with direct gaps over 1.2 eV, it missed the refractive index measured below the gap by 3% on average."}, "notes": ["HSE06 can hold up moments and open a false gap in a compound that is really a metal, as many with one d electron or a mixed valence are.", "The onsets share the error of HSE06's gap. In our tests on 44 magnetic insulators of 3d metals, HSE06 missed the measured gap, mostly an edge of absorption, by 0.7 eV on average, and was usually too wide.", "The remaining notes are on the crystal's structure and ground state.", "In our tests on five chlorides and bromides, the gap in r²SCAN with a U was up to 1.5 eV too narrow.", "r²SCAN+U+rVV10 can choose the wrong magnetic order, or give one to a crystal that really has none."], "caution": "Some of these results are doubtful; see the notes after them.", "structure": {"cell": {"a": 6.308, "c": 7.226}, "sites": [["Rb", "1a", 0, 0, 0], ["Cr", "2d", "1/3", "2/3", 0.5], ["Cl", "6k", 0.3689, 0, 0.3104]], "relaxed_in": "r²SCAN+U+rVV10 (U = 1 eV on Cr)", "starting_structure": "a calculated one from the Alexandria database"}, "values": {"refractive_index_at_long_wavelengths": 2.41, "electronic_permittivity": 5.8, "refractive_index_at_589_nm": 1.81, "refractive_index_at_589_nm_by_polarisation": {"across c": 1.79, "along c": 1.84}, "birefringence_at_long_wavelengths": 1.495, "birefringence_at_589_nm": 0.235, "abbe_number": null, "onset_of_direct_absorption_at_1_per_μm_eV": 0.58, "onset_above_band_gap_eV": 0.01, "onset_of_direct_absorption_at_10_per_μm_eV": 0.61, "direct_absorption_at_589_nm_per_μm": 0, "efficiency_of_an_ideal_solar_cell_0.5_μm_thick_by_direct_absorption_percent": 5.2}, "ground_state": {"method": "r²SCAN+U+rVV10", "program": "dft", "energy_above_hull_meV_per_atom": 52, "magnetic_order": "ferromagnetic", "kind_of_order_is_decided_in_this_method": false}, "notes_on_the_results": {"notes": ["Every transition is moved up by 0.39 eV, which makes the least direct gap 0.58 eV, as in HSE06. That is also its band gap, to within 0.02 eV.", "The transition across r²SCAN+U+rVV10's least direct gap, at L, is weak: its Kane energy 2|p|²/m is 0.03 eV, as a mean over polarisations (0.04 across c and 0.00 along c). No transition at that point up to 3.0 eV higher has a mean Kane energy of 1 eV. But absorption is strong just above that gap, so the transition across the least direct gap doesn't describe the edge.", "Some polarisation reaches 1 per μm at 0.58 eV, but from 1.47 to 2.48 eV none does, and only at 3.32 eV do they all. By axis, it is first reached at 0.58 eV across c and 2.64 eV along c. In between, the strongest absorption falls back to 0.00 per μm, at 1.65 eV.", "Up to 8 eV, the mean ε₂, smoothed by 0.1 eV, has 5 peaks, of which the lowest in energy and the most prominent are 9.5 at 0.7 eV, 1.8 at 3.8 eV, 1.7 at 5.0 eV and 3.6 at 6.8 eV.", "The mean index rises by 0.1351 from 656 to 486 nm, for an Abbe number of 6.0, which doesn't count, since the crystal absorbs at or near those wavelengths.", "Sunlight (AM1.5G) offers 64.1 mA/cm² above the band gap of 0.56 eV, of which a film 500 nm thick on a mirror, with no reflection at its front, absorbs 20.9. With only the radiative loss of a perfect absorber with that gap, a film's efficiency would be 5.2%. That is as uncertain as the absorption near the edge.", "The shift exceeds the gap that it corrects, so the strength of the absorption near the edge is uncertain. Where that absorption is strong, the index is uncertain too, even at long wavelengths. In a magnet one shift for all transitions is crude, and those within an ion's own shell, which colour many such crystals, are missing. Its magnetic order, with its orbitals, has less symmetry than the given structure, and so adds to any difference between polarisations. Domains, or warmth, would average that part out.", "The order of its spins splits polarisations that the given structure makes alike, so the spread of the onsets is unsure, and the birefringence may owe something to that order.", "A weaker band lies below the main absorption, and the onset at 1 per μm may be either's.", "The remaining notes are on the crystal's structure and ground state.", "The magnetic order is undecided, since the lowest states are too close to rank with confidence.", "In its magnetic order, a distortion strains the crystal by up to 1.5% and shifts atoms by up to 0.08 Å, which is averaged out in the structure that is given."]}, "run_times": {"this_property": ["HSE06 single point with band energies, 3 runs (9 atoms, 36 k-points, spin-polarised): from 23 s (bands at 4 k-points) to 50 s (bands at 7 k-points) on 16 vCPUs, summing to 97 s.", "PBEsol+U single point, 2 runs (9 atoms, 12 k-points, spin-polarised): 7 to 8 s each on 4 vCPUs (Intel Xeon).", "PBEsol+U search for the lowest filling of the orbitals (9 atoms, 12 k-points, spin-polarised, light settings): 29 s on 4 vCPUs (Intel Xeon).", "r²SCAN+U+rVV10 single point with independent-particle optics (9 atoms, 160 k-points, 80-point k-mesh for the optics, 98 bands, k·p interpolation between the k-points, spin-polarised): 27 s on 16 vCPUs (AMD EPYC).", "r²SCAN+U+rVV10 single point with independent-particle optics (9 atoms, 160 k-points, 1 k-point for the optics, 23 empty bands, spin-polarised): 25 s on 16 vCPUs (AMD EPYC).", "Together these used 43 vCPU-minutes."]}}